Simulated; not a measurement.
{"formula": "La2NiRh2", "space_group": "Cmce", "property": "surface energy and work function", "of": {"face": "(0 0 1)", "termination": "half a plane of Ni, with La at 0.76 Å beneath it as cut"}, "method": {"name": "r²SCAN on a slab", "program": "dft", "known_error": "In our r²SCAN tests, work functions were 0.2 eV too low on average and up to 0.7 (37 faces of 16 crystals), and five elements' mean surface energies within 21% of measurement; compounds' are untested."}, "notes": ["The slab has no spin, so any moment that Ni would take up at the face is left out.", "The surface stress is rough: in our test on one face of a metal, it went from 0.8 to 1.9 N/m with the mesh and the thickness.", "The cut leaves half of one plane on each side, and a face that ends in a whole plane can have very different values.", "The cut breaks 14.7 La–Ni (3.31 to 3.39 Å), 14.7 La–Rh (3.08 Å), 11.0 La–La (3.36 to 3.68 Å) and 7.4 Ni–Rh (2.55 Å) bonds per nm², for the two new faces together.", "The slab is bare and stoichiometric. A learned potential (PET-OMat) chose its cut and starting positions, from which r²SCAN relaxed it. A reconstruction may have been missed, and no other thickness was tried."], "caution": "Some of these results are doubtful; see the notes after them.", "structure": {"cell": {"a": 5.764, "b": 9.436, "c": 7.588}, "sites": [["La", "8f", 0, 0.159, 0.4], ["Ni", "4a", 0, 0, 0], ["Rh", "8e", 0.25, 0.4023, 0.25]], "relaxed_in": "r²SCAN", "starting_structure": "a calculated one, made by putting other elements into a structure from the Materials Project or the Crystallography Open Database and relaxing it with the learned potential PET-OMat", "slab": {"atoms": 40, "thickness_A": 15.2, "surface_cell": {"a": 5.53, "b": 9.85, "gamma": 92.8}}}, "values": {"surface_energy_J_per_m2": 1.23, "work_function_eV": 2.41, "tensile_surface_stress_averaged_over_directions_N_per_m": 2.0, "outer_atoms_move_out_from_slab_middle_A": {"Ni": -0.88}}, "ground_state": {"method": "r²SCAN", "program": "dft", "energy_above_hull_meV_per_atom": 53, "magnetic_order": "none"}, "notes_on_the_results": {"notes": ["Relaxing forms new La–Ni bonds of 2.53 Å in place of severed ones.", "It moves Ni atoms by up to 1.5 Å, so the values are of a face that has rearranged, and may no longer end as it was cut.", "Another cut of this face gives 1.3 J/m², as the mean of its two sides.", "Another cut of this face gives 1.27 J/m², as the mean of its two sides."]}, "run_times": {"this_property": ["The learned potential PET-OMat, first guess at the structure, which DFT may not use (10 atoms): 14 s on 4 vCPUs (AMD EPYC).", "The learned potential PET-OMat, screening and relaxations of candidate slabs, 4 runs (at most 112 atoms): from 42 s (1 face) to 3.5 min (13 faces) on 16 vCPUs (AMD EPYC), summing to 6.0 min.", "r²SCAN relaxation in a fixed cell, 6 runs (cell with vacuum): from 44 s (30 atoms, 35 k-points, 6 steps) to 8.2 min (60 atoms, 21 k-points, 10 steps) on 16 vCPUs, summing to 21 min.", "r²SCAN single point, 12 runs: from 19 s (10 atoms, 900 k-points) to 4.8 min (60 atoms, 40 k-points, cell with vacuum) on 16 vCPUs, summing to 21 min.", "Together these used 13 vCPU-hours.", "These runs were for 6 cuts of its faces together."]}}